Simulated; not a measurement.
{"formula": "GaAl2N3", "space_group": "Cm", "property": "point defect", "of": {"defect": "interstitial Al"}, "method": {"name": "HSE06 supercell at one k-point, with the atoms held where r²SCAN left them after a search in PBEsol, and corrected for its size", "program": "VASP 6.6.1, with our DFT code for the band gap and the permittivities, and pydefect 0.10.1 for the correction", "known_error": "This sort of defect wasn't checked systematically, but donors' levels deeper than 0.1 eV were 0.3 eV from measured ones on average, and anion vacancies' 0.5 eV."}, "notes": ["Charges from +3 to −4 were calculated, in a supercell of 96 atoms whose images lie 9.7 Å apart. There, at one mean-value k-point, away from Γ, VASP relaxed 38 defect structures with PBEsol, and then, with r²SCAN, the best at each charge that the defect held. A relaxation stops, often at its first step in the second functional, once it is predicted to gain under 4 meV more in the first or 8 meV in the second, and that gain is counted. One that runs out of steps may have up to 50 meV left. The size correction (after Kumagai and Oba) uses a static permittivity of 8.3 to 9.5 by axis.", "VASP then ran HSE06 on six of the defect's structures and on the perfect cell, with the atoms held. Those are the states that were stable in r²SCAN or might become so, and the hybrid hasn't tested any other charge. The valence-band top is the perfect cell's highest level, moved by r²SCAN's step from its k-point to the true top, and the gap of 4.7 eV is HSE06's by our DFT code.", "Only its likeliest places were calculated, so a lower one may have been missed. Only the nearest neighbours are listed, so longer bonds may be left out.", "The remaining notes are on the crystal's structure and ground state.", "The gap in r²SCAN is typically 20 to 30% too narrow, by our tests."], "caution": "Some of these results are doubtful; see the notes after them.", "structure": {"cell": {"a": 11.475, "b": 3.131, "c": 7.414, "beta": 104.81}, "sites": [["Ga", "2a", 0, 0, 0], ["Ga", "2a", 0.3325, 0, 0.6641], ["Al", "2a", 0.0556, 0, 0.6086], ["Al", "2a", 0.3866, 0, 0.2773], ["Al", "2a", 0.6655, 0, 0.3325], ["Al", "2a", 0.7208, 0, 0.945], ["N", "2a", 0.1281, 0, 0.8691], ["N", "2a", 0.1785, 0, 0.4785], ["N", "2a", 0.4621, 0, 0.5367], ["N", "2a", 0.5144, 0, 0.1574], ["N", "2a", 0.7913, 0, 0.2067], ["N", "2a", 0.8451, 0, 0.8202]], "relaxed_in": "r²SCAN", "starting_structure": "a calculated one from the Materials Project"}, "values": {"host_band_gap_eV": 4.68, "stable_charges": [3, 1, -1], "further_charges_may_be_stable": true, "transition_levels": [{"charges": "+3/+1", "above_valence_band_eV": 2.7, "below_conduction_band_eV": 1.98}, {"charges": "+1/-1", "above_valence_band_eV": 4.32, "below_conduction_band_eV": 0.37}]}, "ground_state": {"method": "r²SCAN", "program": "our DFT code", "energy_above_hull_meV_per_atom": 6, "magnetic_order": "none"}, "notes_on_the_results": {"notes": ["As the Fermi level rises through the gap, the defect's charge goes from +3 to +1, then −1. (+3/+1) lies 2.70 eV above the valence-band top and 1.98 eV below the conduction-band bottom. It takes more than one electron at once (negative U), and there the charge +2 lies 0.35 eV higher. (+1/−1) lies 4.32 eV above the valence-band top and 0.37 eV below the conduction-band bottom. It takes more than one electron at once, but there the charge 0 lies 0.09 eV higher, so near that a negative U isn't shown.", "At a charge of +3, it has 5 N at 1.81 to 2.12 Å, and one Al atom has moved 1.0 Å away from it. At a charge of +1, it has 4 N at 1.85 to 2.06 Å, and one Ga atom has moved 2.4 Å away from it. At a charge of −1, it has 4 N at 1.93 to 1.98 Å, and one Ga atom has moved 2.7 Å away from it.", "Where this defect's charge is +3 or +2, an atom has left its site, or a carrier lies some way off, so the defect has no clear centre. The size correction's point charge is then put at whichever of several places, among the defect's parts, makes the correction largest. One point charge describes so extended a defect only roughly, so those energies and their levels are less sure.", "At charges of +3, +1 and −1, nine of the structures began with this Al exchanged with a nearby Ga. Low-lying results were relaxed at neighbouring charges too. The promising ones were relaxed with r²SCAN too, and were to count only where they lay over 0.05 eV below the best other structure. In VASP's runs with r²SCAN, those led to a lower structure than the rest of the search did, by 0.39 eV at +2, 1.18 eV at +1, 1.13 eV at 0 and 1.30 eV at −1. At +2 the hybrid was run both on the best of those structures and on the best other one, and took the lower by its own energies. At +2, +1, 0 and −1 this Al has taken the place of one Ga, and lies 0.10 to 0.17 Å from that site. So the defect is there really Al on Ga's site, with an interstitial Ga 2.44 to 2.56 Å away. At +1 that Ga has 3 N at 1.89 to 2.11 Å and 1 Ga at 2.26 Å. No barrier between the forms was calculated, so a higher one may persist, with other levels. Not every stable charge has that form, and a level between two forms holds only in equilibrium, since the atoms have to change places. Once this Al has the site of one Ga, and that atom lies about 3.4 Å away or more, the two are taken as separate defects, and aren't counted here. Those may together cost less.", "HSE06 often makes so wide a gap too narrow, by a few tenths of an eV or, in the widest, by over 2 eV, so levels may lie further from one edge or both than is given, and one just inside the true gap may be missed."]}, "run_times": {"this_property": ["Our DFT code, r²SCAN single point (12 atoms, 81 k-points): 15 s on 4 vCPUs (AMD EPYC 7R13).", "Our DFT code, HSE06 single point (12 atoms, 48 k-points): 28 s on 16 vCPUs (AMD EPYC).", "Our DFT code, r²SCAN single point with band energies (12 atoms, 162 k-points, bands at 4 k-points): 13 s on 4 vCPUs (AMD EPYC).", "Our DFT code, r²SCAN DFPT Γ-point phonons, permittivity and Born charges with their ground state (12 atoms, 81 k-points, further k-points of its own for the field's response): 54 s on 4 vCPUs (Intel Xeon 6975P-C).", "pydefect, finite-size charge corrections, 47 runs: 2 to 6 s each on 4 vCPUs, summing to 2.5 min.", "Its runs, timed or not, include those on the perfect crystal, and the semilocal search for the defect's structures."]}}